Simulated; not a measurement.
{"formula": "C5H6ClN3O", "space_group": "Pnma", "property": "spin–orbit splittings at the band edges", "method": {"name": "r²SCAN with spin–orbit coupling", "program": "dft", "known_error": "In our tests on 11 semiconductors with no atom heavier than tellurium, r²SCAN's split-off energies were typically 5% under the measured ones (in Carrier and Wei, arXiv:cond-mat/0403409), while its gaps are usually too narrow, and its spin splittings have had only one test against measurement (Sakano et al., arXiv:1205.3005)."}, "notes": ["The bands, and so the gap, were made self-consistent with spin–orbit coupling, with no atom moved.", "The crystal has an inversion, which with time reversal keeps every level twofold, so no band's spins are split.", "Coordinates of k are in the reciprocal axes of the conventional cell.", "The remaining notes are on the crystal's structure and ground state.", "In a crystal of molecules, the gap in r²SCAN+rVV10 was typically 35 to 45% narrower than by G₀W₀ in our tests."], "values": {"r²SCAN_gap_without_the_coupling_eV": 4.05, "r²SCAN_gap_with_the_coupling_eV": 4.05, "valence_top_at": "zone-boundary point k = (0, 0.5, 0)", "conduction_bottom_at": "Γ", "valence_spin_splitting_meV": 0, "valence_spin_splitting_coefficient_α_eV_Å": 0, "conduction_spin_splitting_meV": 0, "conduction_spin_splitting_coefficient_α_eV_Å": 0}, "structure": {"cell": {"a": 7.514, "b": 6.434, "c": 13.621}, "sites": [["C", "4c", 0.0992, 0.25, 0.2411], ["C", "4c", 0.1075, 0.25, 0.0682], ["C", "4c", 0.1119, 0.25, 0.9056], ["C", "4c", 0.1524, 0.25, 0.5168], ["C", "4c", 0.3498, 0.25, 0.5166], ["H", "4c", 0.099, 0.25, 0.5909], ["H", "4c", 0.1998, 0.25, 0.2984], ["H", "8d", -0.0165, 0.6112, 0.7549], ["H", "8d", 0.1042, 0.1138, 0.477], ["O", "4c", 0.1995, 0.25, 0.1503], ["N", "4c", 0.2074, 0.25, 0.9864], ["N", "4c", 0.4304, 0.25, 0.4291], ["N", "4c", 0.4358, 0.25, 0.6029], ["Cl", "4c", 0.23, 0.25, 0.7967]], "relaxed_in": "r²SCAN+rVV10", "starting_structure": "a measured one from the Crystallography Open Database"}, "ground_state": {"method": "r²SCAN+rVV10", "program": "dft", "energy_above_hull_meV_per_atom": 288, "magnetic_order": "none"}, "notes_on_the_results": {"notes": ["Without the coupling, neither edge is a threefold level that lies clear of the other bands, so no split-off energy is given."]}, "run_times": {"this_property": ["r²SCAN single point, 2 runs (64 atoms): 9 s (18 k-points) and 39 s (64 k-points) on 16 vCPUs.", "r²SCAN single point with band energies, 2 runs (64 atoms, 18 k-points): 11 s (bands at 15 k-points) and 15 s (bands at 36 k-points) on 16 vCPUs (AMD EPYC).", "r²SCAN+SOC single point with band energies (64 atoms, 18 k-points, with a search for the band edges over many further k-points): 23 s on 16 vCPUs (AMD EPYC).", "Together these used 26 vCPU-minutes."]}}